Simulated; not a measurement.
{"formula": "Si", "space_group": "Fd-3m", "property": "relaxed structure and ground state", "method": {"name": "r²SCAN", "program": "ABINIT 10.8.3", "in_general": "The crystal is relaxed with density functional theory in ABINIT, a plane-wave PAW code, using r²SCAN, a meta-GGA functional, with spin. DFT starts from a learned potential's guess (PET-MAD or PET-OMat) where that lies near the starting structure, and from the starting structure too where the guess goes far. A few collinear magnetic orders are tried wherever a moment survives, and the relaxation keeps the starting symmetry unless such an order lowers it. All this is at 0 K, for perfectly ordered crystals, without zero-point energy, spin–orbit coupling, a Hubbard U or long-range dispersion forces. ABINIT's PAW files are the JTH set, which was made with PBE."}, "structure": {"origin_choice": 2, "cell": {"a": 5.443}, "sites": [["Si", "8a", 0.125, 0.125, 0.125]], "relaxed_in": "r²SCAN", "starting_structure": "a measured one from the Crystallography Open Database", "before_relaxation": {"space_group": "Fd-3m", "origin_choice": 2, "cell": {"a": 5.431}, "sites": [["Si", "8a", 0.125, 0.125, 0.125]]}}, "values": {"volume_Å3_per_atom": 20.16, "density_g_per_cm3": 2.31, "formation_energy_eV_per_atom": 0.001, "band_gap_eV": 0.78, "least_direct_gap_eV": 2.75, "magnetic_order": "none"}, "measured": ["Measured at an unlisted temperature: a = 5.431 Å (Nyman et al., Journal of the American Chemical Society, 2009; COD 4104917). The relaxed volume is 0.7% larger."], "notes_on_the_results": {"notes": ["Relaxed Si: space group Fd-3m, 2 atoms in the primitive cell, 20.16 Å³ per atom, 2.31 g/cm³", "Neighbours: Si has 4 Si at 2.36 Å [tetrahedron].", "Formation energy: 0.001 eV per atom, from Si (space group Fd-3m).", "Magnetism: no moments survive from a start with parallel spins.", "Band gap (r²SCAN): 0.78 eV, indirect, from Γ to a point near k = (0.86, 0, 0). The least direct gap is 2.75 eV, at Γ. Here k is in the reciprocal axes of the conventional cell."]}, "run_times": {"this_calculation": ["ABINIT, r²SCAN single point, 2 runs (2 atoms): 27 s (8×8×8 k-mesh) and 36 s (5×5×5 k-mesh, spin-polarised, light settings) on 16 vCPUs (AMD EPYC).", "The learned potential PET-OMat, finite-difference Hessian to precondition DFT's relaxation (2 atoms): 13 s on 4 vCPUs (Intel Xeon).", "ABINIT, r²SCAN relaxation (2 atoms, 6×6×6 k-mesh, 2 steps): 37 s on 16 vCPUs (AMD EPYC).", "ABINIT, r²SCAN single point with band energies (2 atoms, 8×8×8 k-mesh, bands at 117 k-points): 37 s on 16 vCPUs (AMD EPYC).", "Together these used 37 vCPU-minutes."]}}